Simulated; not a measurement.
{"formula": "KNaIn2Cl8", "space_group": "I-4", "property": "effective masses", "method": {"name": "r²SCAN+rVV10 without spin–orbit coupling or phonons, as the bare bands' conductivity masses, averaged over each edge's carriers at 300 K", "program": "The DFT code and BoltzTraP2 26.3.1", "known_error": "We have no test on bands as narrow as its holes', whose masses depend strongly on the functional, and whose real carriers often hop as small polarons, while in our tests the electrons' masses of 12 semiconductors were 8% off HSE06's."}, "notes": ["A carrier's mass is the harmonic mean over directions.", "The distance to the next band is the least at one k-point, among the states within 0.1 eV of the edge.", "Spin–orbit coupling splits a degenerate valence top, and can make the holes' density-of-states mass lighter.", "Values are capped at 50 mₑ. A heavier mass is only rough, and the interpolation's noise can make it far too light.", "Coordinates of k are in the reciprocal axes of the conventional cell.", "The remaining notes are on the crystal's structure and ground state.", "The gap of a halide in r²SCAN+rVV10 is typically 25 to 35% too narrow, by our tests."], "structure": {"cell": {"a": 6.656, "c": 14.691}, "sites": [["K", "2a", 0, 0, 0], ["Na", "2c", 0, 0.5, 0.25], ["In", "2b", 0, 0, 0.5], ["In", "2d", 0, 0.5, 0.75], ["Cl", "8g", 0.1653, 0.2498, 0.4106], ["Cl", "8g", 0.177, 0.7538, 0.8327]], "relaxed_in": "r²SCAN+rVV10", "starting_structure": "a calculated one from the Alexandria database"}, "values": {"electron_mass_mₑ": 0.55, "electron_masses_by_direction_mₑ": {"in the ab plane": 0.51, "along c": 0.65}, "electron_density_of_states_mass_mₑ": 0.54, "effective_density_of_conduction_states_at_300_K_per_cm3": 9.9e+18, "conduction_bottom_at": "Γ", "distance_to_the_next_conduction_band_eV": 1.11, "hole_mass_mₑ": 5.2, "hole_masses_by_direction_mₑ": {"in the ab plane": 3.6, "along c": "over 50"}, "hole_density_of_states_mass_mₑ": 11, "effective_density_of_valence_states_at_300_K_per_cm3": 9.8e+20, "valence_top_at": "zone-boundary point k = (0, 0, 1)", "distance_to_the_next_valence_band_eV": 0.0}, "ground_state": {"method": "r²SCAN+rVV10", "program": "dft", "energy_above_hull_meV_per_atom": 38, "magnetic_order": "none"}, "notes_on_the_results": {"notes": ["The valence band comes within 0.02 eV of its top at Γ too.", "Holes, whose edge lies at the zone-boundary point k = (0, 0, 1): 3.58 mₑ in the ab plane and 68 along c, with a harmonic mean of 5.23. Their band comes within 0.02 eV of that edge at Γ, where the gap counts as direct. Their density-of-states mass, with all bands and valleys, is 11.5 mₑ. Two bands meet at the edge, to within 5 meV."]}, "run_times": {"this_property": ["r²SCAN+rVV10 single point with band energies, 5 runs (12 atoms, 32 k-points): from 5 s (bands at 34 k-points) to 22 s (bands at 126 k-points) on 16 vCPUs, summing to 78 s.", "r²SCAN+rVV10 single point with band energies (12 atoms, 32 k-points, bands at 1 k-point): 8 s on 4 vCPUs (Intel Xeon).", "BoltzTraP2, band interpolation and Boltzmann transport (12 atoms, 8 bands, 353 irreducible k-points): 5 s on 4 vCPUs (AMD EPYC).", "Together these used 22 vCPU-minutes."]}}